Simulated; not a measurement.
{"formula": "PbCuAsS3", "space_group": "Pmn2_1", "property": "the gap in a hybrid made for molecules, with unscreened exchange at long range", "method": {"name": "a long-range corrected hybrid, starting from the crystal as relaxed in r²SCAN", "program": "dft", "settings": {"hybrid": "CAM-B3LYP"}, "run_in": "CAM-B3LYP", "as_run": ["The DFT code calculated the crystal as relaxed in r²SCAN, with no atom moved, in CAM-B3LYP, which has 19% exact exchange at short range and 65% at long range, with parameters fitted to molecules."], "in_general": "CAM-B3LYP (Yanai et al., 2004) and LC-ωPBE (Vydrov and Scuseria, 2006) lack a crystal's screening. Spin–orbit coupling and zero-point motion are left out. Allowing for those, in our tests CAM-B3LYP's gaps were 1 to 3 eV too wide in semiconductors and main-group oxides, and LC-ωPBE's 4 to 5, reaching 5 and 7 with partly filled d shells. CAM-B3LYP was within about 1 eV in alkali halides and alkaline-earth fluorides. The DFT code gives the levels and the moments. Our own scripts find the band edges, taking levels between the k-mesh's points from a like hybrid of shorter range.", "caveats": ["Spin–orbit coupling, which is left out, may narrow this gap. In our tests on 186 insulators with lead, pooled over methods from PBE and r²SCAN to hybrids and G₀W₀, it took 0.3 eV off the gap in the median, and up to 1.4."]}, "notes": ["The DFT code calculated the crystal as relaxed in r²SCAN, with no atom moved, in CAM-B3LYP, which has 19% exact exchange at short range and 65% at long range, with parameters fitted to molecules."], "values": {"band_gap_by_CAM-B3LYP_in_eV": 4.24}, "structure": {"cell": {"a": 7.615, "b": 8.148, "c": 8.954}, "sites": [["Pb", "2a", 0, 0.0485, 0], ["Pb", "2a", 0, 0.419, 0.308], ["Cu", "4b", 0.239, 0.226, 0.7304], ["As", "2a", 0, -0.0002, 0.4667], ["As", "2a", 0, 0.5671, 0.8814], ["S", "2a", 0, 0.2472, 0.5828], ["S", "2a", 0, 0.7177, 0.1], ["S", "4b", 0.2249, 0.0467, 0.3039], ["S", "4b", 0.2279, 0.3953, 0.9373]], "relaxed_in": "r²SCAN", "starting_structure": "a measured one from the Crystallography Open Database"}, "notes_on_the_results": {"notes": ["Band gap (CAM-B3LYP): 4.24 eV, direct, at Γ. Spin–orbit coupling, which is left out, may narrow this gap. In our tests on 186 insulators with lead, pooled over methods from PBE and r²SCAN to hybrids and G₀W₀, it took 0.3 eV off the gap in the median, and up to 1.4. r²SCAN's own gap is 1.05 eV, and its least direct gap is 1.06 eV."]}, "run_times": {"this_calculation": ["CAM-B3LYP single point (24 atoms, 36 k-points): 4.2 min on 32 vCPUs (Intel Xeon).", "The DFT code, double-range-separated hybrid single point with band energies (24 atoms, 36 k-points, bands at 11 k-points): 13 min on 32 vCPUs (Intel Xeon).", "Together these used 9.0 vCPU-hours."]}}